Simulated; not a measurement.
{"reaction": "Ti(NMe2)(OMe)3 → Ti(OMe)3 + NMe2", "what": "Loss of NMe2 from (dimethylamido)trimethoxotitanium as a radical, in the gas", "ligands": {"NMe2": "dimethylamido", "OMe": "methoxo"}, "about": "Each species is calculated as one uncharged molecule in vacuum, in its lowest form found, whatever its form in a real solid, liquid or vapour. Molecules are chosen to fill series, and some have never been made.", "series": ["Loss of NMe2 from M(NMe2)(OMe)3 as a radical, in the gas", "Loss of X from Ti(OMe)3X as a radical, in the gas", "Loss of NMe2 from Ti(NMe2)Z3 as a radical, in the gas", "Loss of NMe2 from Ti(NMe2)ₙ(OMe)₄₋ₙ as a radical, in the gas"], "method": {"program": "The DFT code, in Gaussian basis sets, with all electrons and scalar relativity (X2C).", "structures": "Shapes, conformers and spins were searched with the learned potential OrbMol-v2. The lowest few of each spin were then relaxed in PBE0-D3(BJ), which also gave the harmonic vibrations. That used x2c-TZVPPall on C and H, and the energies' basis on other atoms.", "energies": "Single points on those structures, each with a search for lower electronic states, in x2c-TZVPPall (quadruple zeta from K on) with added diffuse functions, and with no counterpoise correction. Open shells are unrestricted, and so is a singlet where that lowers it. Each species has the spin that is lowest in ωB97M-V, which is the main method. ωB97M(2) is a double hybrid. Its second-order term can fail badly for a partly filled d shell, above all in the first row.", "CCSD(T)": "On restricted Hartree–Fock orbitals, in x2c-TZVPPall, plus MP2's change on going to x2c-QZVPPall with added diffuse functions. Hf to Hg instead have cc-pwCVTZ-PP and cc-pwCVQZ-PP, with core potentials. The valence is correlated, with any shells just under it, and the rest is frozen. It isn't extrapolated to a complete basis.", "thermal_terms": "An ideal gas at 1 bar, of rigid rotors with PBE0-D3(BJ)'s unscaled harmonic vibrations. The entropy of modes under about 100 cm⁻¹ is damped by Grimme's formula. Only one conformer counts, so entropies and free energies of floppy molecules are rough. All the methods share these terms, and the spin–orbit shift.", "charges_and_bond_orders": "Intrinsic charges and spin populations come from the DFT code's own form of intrinsic atomic orbitals, and bond orders are Wiberg–Mayer indices in similar orbitals.", "spin_orbit_coupling": "Only degenerate radicals' first-order lowering is counted, from their PBE0 orbitals, or for a free atom from the DFT code's built-in PBE atom."}, "check_against_measurements": "This reaction counts as unchecked, as the check had too few cases like it. On 30 measured transition metals' bond enthalpies (nearly all to F, Cl or methyl, and none of them to Zr or Hf), ωB97M-V is off by a mean of 18 kJ/mol (4.8%), and passes the marks that were set beforehand.", "check_of_the_search": "Of 139 random reactions that were searched again, with 2.5 times the effort and other random starts, 0 of 263 species and 2 of 32 saddles came out over 4 kJ/mol lower. The largest fall in a barrier was 41 kJ/mol (13%). The reaction enthalpies moved by a mean of 0.1 kJ/mol (0.04%). That leaves out 1 whose repeat hadn't ended.", "doubts": ["Some of these results are doubtful; see the notes after them."], "products_less_reactants": {"enthalpy_at_298_K_kJ_per_mol": {"ωB97M-V": 276.3, "PBE0-D3(BJ)": 280.1, "r²SCAN-D4": 294.3, "ωB97M(2)": 297.3, "CCSD(T)": 303.4}, "agreement": "The 5 values agree on its sign. They span 27 kJ/mol, or 10% of ωB97M-V's.", "its_parts_kJ_per_mol": {"ωB97M-V electronic energy": 287.1, "spin–orbit shift": 0.0, "PBE0-D3(BJ) zero-point energy": -13.0, "heating to 298 K": 2.2}, "PBE0-D3(BJ)_entropy_at_298_K_J_per_mol_K": 196, "ωB97M-V_Gibbs_energy_at_1_bar_kJ_per_mol": {"298 K": 218, "500 K": 177, "700 K": 137}, "D3(BJ)_dispersion's_part_of_PBE0's_value_kJ_per_mol": 17.5}, "the_broken_bond_in_PBE0-D3(BJ)": {"ligand": "NMe2", "distances_Å": {"Ti–N": 1.885}, "bond_order": 1.0, "relaxed_force_constant_N_per_m": 331, "ligand's_intrinsic_charge_e": -0.29, "ligand's_Bader_charge_e": -0.48, "electronic_energy_to_part_the_unrelaxed_fragments_kJ_per_mol": 343, "their_relaxation_afterwards_kJ_per_mol": {"the rest": -51, "the ligand": -1}}, "ceilings_on_the_rate": {"method": "A rough ceiling, as no path was searched: the equilibrium constant, times the rate at which the two products would rejoin if every collision of hard spheres 5 Å across did so, and at most kT/h. A barrier to rejoining, a change of spin or the need to line up makes the real rate lower, perhaps by powers of ten. It's the forward rate alone, in the high-pressure limit, so a small molecule at a reactor's pressure can be far slower, and a surface far faster. The rates aren't checked against measurements, and an error of 10 kJ/mol changes one 8-fold at 300 °C. The methods share their entropies, whose error can be tenfold too, and isn't in the spread.", "200 °C": {"log10_of_the_rate_per_s": {"ωB97M-V": -10.3, "PBE0-D3(BJ)": -10.7, "r²SCAN-D4": -12.3, "ωB97M(2)": -12.7, "CCSD(T)": -13.3}, "spread_across_methods_in_powers_of_ten": 3.0, "in_ωB97M-V": {"set_by": "the products' parting", "ΔH_kJ_per_mol": 275, "log10_of_the_prefactor_of_exp(−ΔH/RT)_per_s": 20.0}}, "300 °C": {"log10_of_the_rate_per_s": {"ωB97M-V": -5.0, "PBE0-D3(BJ)": -5.4, "r²SCAN-D4": -6.7, "ωB97M(2)": -6.9, "CCSD(T)": -7.5}, "spread_across_methods_in_powers_of_ten": 2.5, "in_ωB97M-V": {"set_by": "the products' parting", "ΔH_kJ_per_mol": 274, "log10_of_the_prefactor_of_exp(−ΔH/RT)_per_s": 19.9}}, "400 °C": {"log10_of_the_rate_per_s": {"ωB97M-V": -1.3, "PBE0-D3(BJ)": -1.6, "r²SCAN-D4": -2.7, "ωB97M(2)": -2.9, "CCSD(T)": -3.4}, "spread_across_methods_in_powers_of_ten": 2.1, "in_ωB97M-V": {"set_by": "the products' parting", "ΔH_kJ_per_mol": 272, "log10_of_the_prefactor_of_exp(−ΔH/RT)_per_s": 19.8}}}, "species": [{"species": "Ti(NMe2)(OMe)3", "name": "(dimethylamido)trimethoxotitanium", "formula": "C5H15NO3Ti", "spin": "singlet", "starts_relaxed": {"by the learned potential": 32, "by DFT, until clearly higher": 2}, "in_PBE0-D3(BJ)": {"bonds_to_the_centre": [{"ligand": "NMe2", "count": 1, "distances_Å": {"Ti–N": 1.885}, "bond_order": 1.0, "relaxed_force_constant_N_per_m": 331, "ligand's_intrinsic_charge_e": -0.29}, {"ligand": "OMe", "count": 3, "distances_Å": {"Ti–O": 1.799}, "bond_order": 0.94, "relaxed_force_constant_N_per_m": 345, "ligand's_intrinsic_charge_e": -0.39}], "angles_degrees": {"N–Ti–O": [108, 109], "O–Ti–O": [107, 109, 115]}, "centre's_charge_e": {"intrinsic": 1.46, "Bader": 2.26}, "dipole_moment_D": 0.68, "highest_filled_level_eV": -6.2, "orbital_gap_eV": 5.64, "zero_point_energy_kJ_per_mol": 541.6, "entropy_at_298_K_J_per_mol_K": 552, "strongest_harmonic_infrared_bands_[cm⁻¹,km/mol]": [[1170, 264], [1194, 810], [1226, 259], [2978, 236], [3001, 308]], "atoms_Å": "Ti 0.000 0.000 0.000; C 2.446 -1.560 -0.442; N 1.537 -0.967 0.506; C 1.925 -1.187 1.875; H 2.134 -1.340 -1.464; H 2.493 -2.652 -0.327; H 3.466 -1.173 -0.310; H 1.230 -0.696 2.558; H 2.929 -0.786 2.074; H 1.945 -2.258 2.122; C -1.823 -2.438 0.054; O -1.408 -1.118 -0.074; H -2.187 -2.819 -0.907; H -1.006 -3.084 0.393; H -2.641 -2.509 0.778; C -1.346 1.769 2.084; O -0.363 1.211 1.275; H -1.007 1.795 3.125; H -1.564 2.796 1.773; H -2.274 1.189 2.039; C -0.152 1.366 -2.760; O 0.287 0.687 -1.632; H -0.297 2.431 -2.547; H -1.099 0.954 -3.124; H 0.589 1.278 -3.562"}}, {"species": "Ti(OMe)3", "name": "trimethoxotitanium", "formula": "C3H9O3Ti", "spin": "doublet", "⟨S²⟩_in_ωB97M-V": 0.752, "starts_relaxed": {"by the learned potential": 32, "by DFT, until clearly higher": 1}, "in_PBE0-D3(BJ)": {"bonds_to_the_centre": [{"ligand": "OMe", "count": 3, "distances_Å": {"Ti–O": 1.791}, "bond_order": 0.95, "relaxed_force_constant_N_per_m": 405, "ligand's_intrinsic_charge_e": -0.42}], "angles_degrees": {"O–Ti–O": [120]}, "centre's_charge_e": {"intrinsic": 1.25, "Bader": 1.92}, "centre's_intrinsic_spin_population": 1.07, "dipole_moment_D": 0.03, "highest_filled_level_eV": -5.28, "orbital_gap_eV": 4.35, "zero_point_energy_kJ_per_mol": 325.9, "entropy_at_298_K_J_per_mol_K": 468, "strongest_harmonic_infrared_bands_[cm⁻¹,km/mol]": [[206, 29], [620, 308], [1226, 1595], [3004, 346], [3072, 224]], "atoms_Å": "Ti 0.000 0.000 0.000; C -2.949 -1.004 0.613; O -1.660 -0.564 0.366; H -2.949 -1.786 1.380; H -3.402 -1.415 -0.295; H -3.578 -0.181 0.968; C 1.342 -0.716 -2.787; O 0.753 -0.405 -1.573; H 0.824 -1.552 -3.268; H 2.392 -0.996 -2.649; H 1.306 0.144 -3.464; C 1.593 1.722 2.140; O 0.903 0.973 1.202; H 1.479 2.792 1.937; H 2.661 1.483 2.119; H 1.217 1.525 3.150"}}, {"species": "NMe2", "name": "dimethylaminyl radical", "formula": "C2H6N", "smiles": "C[N]C", "spin": "doublet", "⟨S²⟩_in_ωB97M-V": 0.754}], "notes_on_the_results": {"doubts": ["ωB97M-V's reaction energy is 27 kJ/mol below CCSD(T)'s 314 (both electronic), so the main value is unsure."]}, "run_times": ["search over shapes, conformers and spins, with the learned potential OrbMol-v2, 3 runs (9 to 25 atoms): 11 to 188 s each on 4 vCPUs (AMD EPYC).", "PBE0-D3(BJ) relaxations and vibrations, in the DFT code, 2 runs (16 to 25 atoms): 177 to 521 s each on 8 vCPUs (AMD EPYC).", "single points in four functionals, with PBE0's charges and bond orders, in the DFT code, 2 runs (16 to 25 atoms): 165 to 224 s each on 8 vCPUs (AMD EPYC).", "PBE0-D3(BJ) relaxations and vibrations, in the DFT code (9 atoms): 16 s on 4 vCPUs (AMD EPYC).", "single points in four functionals, with PBE0's charges and bond orders, in the DFT code (9 atoms): 31 s on 4 vCPUs (AMD EPYC).", "CCSD(T) in a triple-zeta basis, and MP2 in a quadruple-zeta one, in the DFT code (25 atoms): 29 s on one H200.", "CCSD(T) in a triple-zeta basis, and MP2 in a quadruple-zeta one, in the DFT code, in which at least one calculation stopped for want of memory (16 atoms): 215 s on 16 vCPUs (AMD EPYC).", "CCSD(T) in a triple-zeta basis, and MP2 in a quadruple-zeta one, in the DFT code (16 atoms): 926 s on 32 vCPUs (AMD EPYC).", "CCSD(T) in a triple-zeta basis, and MP2 in a quadruple-zeta one, in the DFT code (9 atoms): 28 s on 8 vCPUs (AMD EPYC).", "PBE0-D3(BJ) single points of the two unrelaxed fragments, in the DFT code (16 atoms): 17 s on 8 vCPUs (AMD EPYC)."]}